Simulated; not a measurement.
{"material": "amorphous As₃₅Ge₁₃Se₅₂", "nominal_atomic_percent": {"As": 35.0, "Ge": 13.0, "Se": 52.0}, "how_its_cells_were_made": "A learned potential (a NEP) cooled 6 melts of about 100 atoms (starting temperature 1200 K) at 0.7 K/ps, under 0.3 GPa, and another, PET-MAD, annealed them. VASP, in r²SCAN+rVV10 without spin, then relaxed each glass's atoms and volume at 0 K. The melts were cooled under a load, which was chosen to bring six trial glasses near their measured densities. So fast a quench leaves more disorder than a real glass has, and the composition may really crystallise or unmix.", "cell": "Number 3 of 6. One cell's values scatter about the glass's.", "atoms_in_the_cell": {"As": 34, "Ge": 13, "Se": 51}, "structure": {"method": "A learned potential's quench, last relaxed in r²SCAN+rVV10 by our DFT code.", "cubic_cell_side_angstrom": 14.078, "positions_angstrom": {"As": [[9.39, 8.33, 3.15], [5.43, 6.94, 9.01], [9.53, 12.85, 2.17], [13.46, 8.71, 12.38], [3.73, 7.03, 7.14], [3.22, 8.14, 11.01], [7.41, 11.53, 4.83], [5.06, 0.18, 3.86], [8.6, 4.87, 8.27], [12.5, 1.06, 5.72], [9.69, 12.44, 4.6], [13.38, 7.13, 10.43], [0.28, 14.02, 10.28], [4.04, 9.37, 6.4], [11.34, 9.34, 8.36], [2.97, 14.06, 5.25], [10.72, 1.86, 7.31], [8.41, 6.47, 13.05], [6.52, 13.44, 9.14], [10.58, 9.17, 5.27], [7.95, 9.78, 6.5], [11.02, 1.75, 3.81], [12.19, 1.02, 10.92], [4.84, 10.56, 14.03], [10.98, 13.1, 10.08], [4.41, 12.63, 6.79], [0.59, 10.16, 6.55], [11.96, 2.77, 9.24], [8.63, 8.0, 11.02], [5.23, 8.43, 12.63], [2.18, 6.34, 1.63], [4.92, 2.66, 3.92], [11.76, 13.92, 2.36], [7.99, 1.97, 1.32]], "Ge": [[12.37, 5.35, 13.3], [2.0, 12.68, 12.57], [8.68, 10.07, 14.01], [8.21, 1.16, 11.69], [0.84, 5.25, 11.04], [2.09, 13.44, 2.11], [2.93, 3.0, 2.52], [5.6, 4.3, 6.69], [10.16, 2.52, 0.12], [10.71, 6.71, 5.42], [5.46, 4.9, 0.51], [0.06, 2.7, 8.15], [13.82, 7.83, 4.33]], "Se": [[9.76, 2.94, 11.88], [4.39, 13.68, 1.64], [10.5, 10.85, 1.26], [13.21, 7.31, 0.24], [9.16, 13.07, 11.68], [10.99, 4.58, 0.98], [0.22, 7.77, 6.67], [3.92, 2.74, 6.1], [7.83, 3.57, 6.34], [10.82, 5.61, 7.56], [5.29, 4.54, 9.04], [1.7, 9.38, 12.51], [10.06, 9.54, 12.17], [5.16, 6.24, 5.41], [13.84, 3.07, 5.84], [7.35, 9.67, 3.26], [6.7, 9.47, 11.08], [11.42, 6.02, 11.18], [5.92, 9.92, 7.87], [2.52, 10.32, 8.05], [6.98, 11.72, 14.01], [12.46, 5.97, 3.92], [1.93, 12.2, 4.12], [11.87, 0.85, 0.2], [4.28, 12.16, 12.3], [1.68, 8.32, 2.97], [0.63, 11.67, 10.87], [0.89, 0.43, 8.05], [6.37, 5.3, 12.4], [7.53, 8.07, 0.58], [7.59, 7.02, 7.92], [7.32, 4.27, 1.86], [1.09, 1.51, 2.31], [14.02, 3.75, 12.68], [0.88, 12.17, 0.51], [9.97, 13.77, 8.01], [12.59, 9.87, 4.12], [8.69, 6.31, 4.31], [6.69, 1.34, 13.51], [4.1, 13.63, 8.96], [1.71, 4.1, 9.1], [9.28, 10.51, 8.5], [1.79, 4.85, 3.46], [12.98, 11.1, 8.05], [6.91, 1.64, 9.81], [2.88, 5.98, 12.01], [9.04, 0.73, 4.72], [4.62, 6.8, 1.7], [6.61, 13.77, 6.74], [1.85, 0.87, 11.81], [3.65, 3.36, 0.26]]}}, "density": {"method": "The volume that VASP's r²SCAN+rVV10 gave after the learned potential's quench.", "known_error": "It was about 4% under the measured density in 32 chalcogenide glasses and films.", "g_per_cm3": 4.48}, "thermal_conductivity": {"method": "Calculated by the harmonic theory of Allen and Feldman, in r²SCAN+rVV10 without spin, by our plane-wave PAW DFT code. That relaxed the cell's atoms again at its volume, to 0.003 eV/Å, and found its force constants by perturbation theory, at 300 eV and Γ. They were interpolated to 4×4×4 wavevectors, with the long-ranged forces of the Born charges. A mode's diffusivity sums its couplings to the others by the heat flux, and we gave that sum's delta function a Gaussian's standard deviation of 0.42 meV, which is four spacings of the lower half of the modes. The modes have Bose–Einstein statistics, and the structure is frozen at every temperature. Anharmonicity, the long free paths of sound waves, any electrons' heat and a film's interfaces are left out.", "known_error": "It usually reads low, and it failed its check on changes. For about 35 chalcogenide glasses and films at room temperature, it gave a median of about 0.75 of the measured value, and 0.6 to 1.15 for eight in ten. Most bulk selenides read about 0.7, as did Ge₂Sb₂Te₅, the best-measured film, while one laboratory's films and two Te-rich glasses mostly read high. It followed the changes among bulk Ge–Ga–Se glasses, but among like tellurides it did worse than assuming none. Other temperatures are unchecked, and many such glasses soften or crystallise below 600 K.", "at_300_k_w_per_m_k": 0.161, "along_x_y_and_z_at_300_k_w_per_m_k": [0.171, 0.151, 0.161], "by_temperature_w_per_m_k": {"100 K": 0.145, "150 K": 0.154, "200 K": 0.158, "250 K": 0.16, "300 K": 0.161, "400 K": 0.162, "500 K": 0.163, "600 K": 0.163}}, "dielectric_response": {"method": "Perturbation theory in r²SCAN+rVV10 by our DFT code, on one shifted k-point, with the ions' part from the harmonic modes at Γ. One soft mode can dominate that part in a cell.", "known_error": "These weren't checked against measurements, and defect levels in a quenched cell's gap can inflate them. In 99 chalcogenide cells the electronic constant was a median 6% above that of a method in VASP, and the static one 9%. In this cell, the program warned that the k-points may be too few for this response.", "electronic_dielectric_constant": 8.71, "static_dielectric_constant": 13.2, "mean_born_charges_e": {"As": 0.89, "Ge": 2.42, "Se": -1.21}}, "run_times": ["r²SCAN+rVV10 relaxation, perturbation theory with a field and Allen–Feldman sums in our DFT code (98 atoms): 973 s on 16 vCPUs (AMD EPYC)."]}